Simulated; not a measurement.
{"film": "amorphous Ga₂O₃", "defect": "an oxygen vacancy", "method": "Plane-wave PAW DFT in VASP 6.6.1, with the potentials In_d, Ga_d_GW, Zn, O and H, at 450 eV, in a periodic amorphous cell of about 72 metal atoms, made self-consistent at the one k-point (¼, ¼, ¼). Each run begins with a rough one in PBEsol, which in a charged cell gives a BRMIX warning, as it starts from neutral atoms. Every run is a single point at a structure that r²SCAN relaxed in our DFT code, in a cell that a learned potential had quenched. A defect's structure is a minimum from a search about one site. It needn't be the lowest there, nor its charge the stable one. The cell has one defect for about 100 O, and a uniform background cancels any charge. Its O are matched to the perfect film's by the least movement, which also names any vacant site, and a distance from the defect is from the nearest of that site and its H. The O K edge is the absorption of X-rays by one O's 1s electron, in the dipole approximation, as the mean of three polarisations. The cell is made self-consistent, without spin, with a whole 1s electron or half of one taken from that O and from the cell, in the meta-GGA r²SCAN or LAK. With that density held, the empty levels are found at four special k-points. A line's energy is its level, plus the cost in total energy of the whole hole in the same functional, plus one constant for each method, which puts crystalline ZnO's highest peak at 537.6 eV, the median of seven published spectra, which span 1.1 eV. Lines are Gaussians, 1 eV wide at half height, and there are no vibrations or excitations of a second electron. Everything is for 528 to 548 eV. The edge is where the cross-section first reaches 0.25 Mb, the mean energy is weighted by it, and a peak is a maximum that stands out by 3% of the highest. An initial-state shift is the depth of r²SCAN's 1s level with no hole, less the mean in the perfect cell. For that, the levels of the half of the atoms that lie furthest from the defect are aligned with the perfect cell's. The O is the hydroxyl's, or at a vacancy the one within 4 Å whose level the vacancy changes most, up or down. It's compared with the O at the same site of the perfect film. A film's spectrum would be the mean over all its O. The initial-state shifts aren't corrected for the charged defect's periodic images or background. In, Ga and Zn count as bonded to O within 2.65, 2.35 and 2.5 Å, and to H within 2.45, 2.2 and 2.25, and H to O within 1.3.", "film's_making": "The film is modelled by 8 cubic, periodic and stoichiometric cells of 180 atoms, with no surface and no hydrogen of their own. A learned potential cooled each from a melt, at 10 K/ps from 1,900 to 700 K, at no pressure. r²SCAN relaxed the cells to zero pressure, though a cube keeps a shear stress of about 1 GPa, and aged them: it put a vacancy (neutral, and +2) or a proton at each O, or a hydride beside each metal atom, relaxed, undid that and relaxed again, and kept any form that was over 0.04 eV lower with no O–O or metal–metal bond. A wider search can still find lower ones. A sputtered or ALD film isn't made so, and its structure may differ.", "known_errors": "At three sites in r²SCAN with a whole hole, a 3×3×3 mesh in place of the four k-points changed the cross-section by 1% on average, and moved the edge and peaks by at most 0.1 eV, though a faint peak can come or go. No larger cell was tried, and no second code has repeated a spectrum.", "lab_check": "Six measured peaks of crystalline β-Ga₂O₃, In₂O₃ and Mg(OH)₂ were compared with our nearest ones. On the scale that we had fixed beforehand, from the highest peaks of ZnO and MgO, r²SCAN's with a whole hole were 1.0 eV off on average, or 30% of the peaks' spacing, which misses our bar of 15%. That matched different peaks of MgO, so after seeing the spectra we set the scale here on ZnO alone. On it the miss is 0.5 eV (15%) with a whole hole in either functional, which is no fresh test. Half a hole does as well on the oxides, but gives no separate first peak in the hydroxide. The heights weren't checked, and we found no measured spectrum of a film like these or of a defect.", "series": "O K edges: oxygen vacancies in amorphous Ga₂O₃", "cell": {"name": "cell 2, site 103", "atoms_with_no_defect": "Ga72 O108", "side_Å": 12.88, "film's_density_g/cm³": 5.26}, "charge": "+2", "metals_about_the_vacant_site_in_the_perfect_film": "Ga4", "atoms_within_4_Å_of_the_defect_or_described_below,_by_their_numbers_in_this_cell,_xyz_in_Å": "the vacant site: 0.00 0.00 0.00; Ga 18: 1.33 0.99 0.97; O 78: -0.39 1.61 1.08; Ga 64: -1.85 0.93 0.20; O 106: 0.49 -1.33 1.77; O 169: -1.99 -0.41 -1.08; O 82: 0.37 -1.86 -1.51; Ga 10: 0.20 -2.42 0.23; O 96: 2.54 -0.10 0.04; Ga 54: -0.66 -0.53 -2.44; O 139: -1.07 2.01 -1.43; O 121: 1.00 0.50 -2.67; O 172: -2.55 -0.22 1.65; O 101: -1.59 -2.57 0.70; Ga 17: 2.55 0.01 -1.84; O 140: 1.97 2.44 -0.16; Ga 38: -1.40 -1.61 2.41; Ga 53: 0.45 2.99 -1.09; Ga 12: -2.92 -1.90 -0.39; O 163: 1.59 1.58 2.72; O 102: -2.95 2.42 0.48", "about_this_form": ["A wider search in r²SCAN has since found a lower form at this site and charge."], "O": "atom 169", "is": "the most changed O within 4 Å", "neighbours_(and_how_many_O_each_metal_has)": "Ga at 1.86 Å (5 O), Ga at 1.89 Å (4 O), Ga at 1.91 Å (5 O)", "from_the_defect_Å": 2.31, "in_the_perfect_film": "Ga at 1.85 Å (4 O), Ga at 1.95 Å (6 O), Ga at 2.00 Å (6 O)", "moved_from_there_Å": 0.28, "initial-state_shift_in_r²SCAN_eV": 0.38, "of_which_the_change_from_the_perfect_film_eV": 0.78, "absorption_in_the_perfect_film": {"cross-section_in_Mb_at_every_0.5_eV_from_528_eV": {"r²SCAN, whole hole": "0.00 0.00 0.00 0.00 0.00 0.00 0.01 0.03 0.08 0.19 0.38 0.77 1.29 1.44 1.08 0.68 0.59 0.67 0.74 0.88 0.87 0.79 0.84 0.83 0.66 0.54 0.53 0.55 0.57 0.54 0.46 0.39 0.33 0.31 0.31 0.30 0.31 0.32 0.31 0.29 0.28", "r²SCAN, half a hole": "0.00 0.00 0.00 0.00 0.00 0.00 0.02 0.05 0.09 0.16 0.29 0.50 0.87 1.33 1.29 0.88 0.72 0.74 0.92 1.00 0.87 0.92 1.09 1.09 0.88 0.76 0.72 0.69 0.71 0.70 0.65 0.55 0.47 0.43 0.38 0.38 0.39 0.37 0.35 0.34 0.32", "LAK, whole hole": "0.00 0.00 0.00 0.00 0.00 0.00 0.01 0.03 0.09 0.19 0.37 0.75 1.25 1.39 1.06 0.69 0.62 0.70 0.74 0.82 0.79 0.73 0.79 0.79 0.64 0.51 0.51 0.53 0.53 0.53 0.47 0.41 0.34 0.31 0.31 0.30 0.31 0.31 0.30 0.28 0.27"}, "peaks_in_eV_(and_Mb)": {"r²SCAN, whole hole": "534.3 (1.45), 537.7 (0.90), 539.2 (0.85)", "r²SCAN, half a hole": "534.7 (1.40), 537.3 (1.01), 539.2 (1.13)", "LAK, whole hole": "534.4 (1.41), 537.6 (0.83), 539.2 (0.81)"}, "edge_eV": {"r²SCAN, whole hole": 532.7, "r²SCAN, half a hole": 532.87, "LAK, whole hole": 532.71}, "mean_energy_eV": {"r²SCAN, whole hole": 538.68, "r²SCAN, half a hole": 539.17, "LAK, whole hole": 538.68}}, "absorption_with_the_defect": {"cross-section_in_Mb_at_every_0.5_eV_from_528_eV": {"r²SCAN, whole hole": "0.00 0.00 0.00 0.00 0.00 0.00 0.00 0.00 0.03 0.08 0.21 0.49 0.92 1.31 1.38 1.17 0.92 0.80 0.83 0.84 0.84 0.83 0.70 0.63 0.59 0.52 0.47 0.41 0.37 0.37 0.40 0.40 0.37 0.39 0.43 0.43 0.43 0.43 0.42 0.41 0.41", "r²SCAN, half a hole": "0.00 0.00 0.00 0.00 0.00 0.00 0.00 0.01 0.05 0.11 0.20 0.35 0.57 0.88 1.19 1.25 1.12 1.03 1.00 1.05 1.13 0.99 0.84 0.84 0.82 0.75 0.63 0.51 0.48 0.50 0.51 0.47 0.46 0.49 0.50 0.50 0.51 0.49 0.46 0.47 0.48", "LAK, whole hole": "0.00 0.00 0.00 0.00 0.00 0.00 0.00 0.01 0.03 0.09 0.22 0.50 0.91 1.29 1.35 1.15 0.91 0.80 0.84 0.79 0.75 0.74 0.65 0.61 0.57 0.51 0.46 0.40 0.36 0.36 0.39 0.39 0.37 0.38 0.42 0.42 0.42 0.42 0.40 0.39 0.40"}, "peaks_in_eV_(and_Mb)": {"r²SCAN, whole hole": "534.8 (1.40), 538.2 (0.85)", "r²SCAN, half a hole": "535.3 (1.27), 537.9 (1.13), 546.0 (0.51)", "LAK, whole hole": "534.8 (1.37)"}, "edge_eV": {"r²SCAN, whole hole": 533.09, "r²SCAN, half a hole": 533.19, "LAK, whole hole": 533.07}, "mean_energy_eV": {"r²SCAN, whole hole": 539.0, "r²SCAN, half a hole": 539.44, "LAK, whole hole": 538.97}}, "change_from_the_perfect_film_eV": {"edge": {"r²SCAN, whole hole": 0.39, "r²SCAN, half a hole": 0.32, "LAK, whole hole": 0.36}, "mean energy": {"r²SCAN, whole hole": 0.32, "r²SCAN, half a hole": 0.27, "LAK, whole hole": 0.29}}, "run_times": ["r²SCAN ground state, with core levels and field gradients, in VASP, 2 runs (179 to 180 atoms): 517 to 594 s each on 16 vCPUs (AMD EPYC, Intel Xeon).", "r²SCAN single point with a core hole, and its absorption at that density, in VASP, 2 runs (179 to 180 atoms): 1,352 to 2,169 s each on 16 vCPUs (AMD EPYC, Intel Xeon).", "r²SCAN single point with half a core hole, and its absorption at that density, in VASP, 2 runs (179 to 180 atoms): 1,191 to 2,081 s each on 16 vCPUs (AMD EPYC, Intel Xeon).", "LAK single point with a core hole, and its absorption at that density, in VASP, 2 runs (179 to 180 atoms): 1,697 to 3,588 s each on 16 vCPUs (AMD EPYC).", "LAK ground state, with core levels and field gradients, in VASP, 2 runs (179 to 180 atoms): 458 to 1,126 s each on 16 vCPUs (AMD EPYC, Intel Xeon)."]}